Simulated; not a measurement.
{"formula": "AlP", "space_group": "F-43m", "property": "a dopant's or impurity's charge states, levels and formation energy", "of": {"defect": "C on P's site"}, "series": ["Guests on P's site in AlP (F-43m)", "C on P's site in different crystals"], "results": {"r²SCAN": {"method": {"name": "r²SCAN supercell at one k-point, searched from several starting structures in PBEsol, corrected for its size, and set against HSE06's band edges, with the energies of the states that are stable or nearly so from a larger supercell of 128 atoms", "program": "VASP 6.6.1 for the supercells and the alignment of the band edges, and our DFT code for the host's permittivities, gap in HSE06 and competing phases, with our own scripts for the search, the relaxations and the size correction", "known_error": "As it's run here, 23 levels of single acceptors were 0.20 eV from measured ones on average, or 48% of their mean depth, and mostly too deep. It gave no value for 1 more, which may be the harder ones. The tests of the method as it's run here weren't blind: the calculation, and our rules for which values count, were refined after results on those cases had been seen, though nothing was fitted to them. With earlier builds and no larger supercell, a blind test missed our pass mark on 15 acceptors, whose depths were 0.20 eV from measured ones on average (75% of the mean depth), and mostly too large. Formation energies were checked only for 8 interstitial 3d metals in Si, and were 0.43 eV (16%) from measured ones on average, and mostly too low.", "formation_energies": "They are VASP's, all lowered by 0.01 eV, which is our DFT code's difference from it on single points at a charge of −1, each with its own elements. That is because VASP's PAW files here are lighter."}, "values": {"host_band_gap_in_HSE06_eV": 2.28, "stable_charges": [0, -1], "transition_levels": [{"charges": "0/-1", "rests_on": "a hydrogen-like model with r²SCAN's band mass", "above_valence_band_eV": 0.14, "below_conduction_band_eV": 2.14, "kind": "shallow acceptor"}], "formation_energy_with_fermi_level_at_valence_band_top_eV": {"0": 2.18, "-1": 2.32}, "formation_energy_with_fermi_level_in_mid_gap_eV": 1.18, "growth_for_these_energies": {"favours_the_defect": "most", "chemical_potentials_from_elements_at_0_K_eV": {"C": 0.0, "P": -1.11}, "in_equilibrium_with": ["elemental C", "solid Al₄C₃ from the Materials Project"]}}, "bader_charges": {"method": "Bader's partition of r²SCAN's density in our DFT code, on VASP's structures and spins, in units of e. They are usually much smaller than formal charges.", "by_the_cell's_charge": {"−1": {"guest": -2.92, "atom_that_it_replaces": -2.21, "nearest_neighbours": [{"element": "Al", "count": 4, "mean_charge": 2.23, "in_the_perfect_crystal": 2.21}]}}}, "second_code": {"method": "Our DFT code repeated the stable states in r²SCAN as single points on VASP's structures and spins, with its own PAW files and its own energies of the elements. It then searched each for a lower electronic state, with the spin free and the atoms held. The structures, the band edges, any change in a larger supercell and any hydrogen-like estimate are taken from the first calculation, so those aren't checked.", "formation_energy_from_the_elements_in_mid_gap": {"VASP_eV": 2.3, "dft_eV": 2.29, "difference_as_percent": -0.5}, "search_by_charge": {"−1": "It found no state more than 0.05 eV lower."}}}, "HSE06": {"method": {"name": "HSE06 supercell at one k-point, with the atoms relaxed from where r²SCAN left them after a search in PBEsol, and corrected for its size, with r²SCAN's changes of energy in a larger supercell of 128 atoms", "program": "Our DFT code, after the semilocal runs in VASP 6.6.1, with our own scripts for the search, the relaxations and the size correction", "known_error": "As it's run here, 22 levels of single acceptors were 0.12 eV from measured ones on average, or 29% of their mean depth. It gave no value for 2 more, which may be the harder ones. The tests of the method as it's run here weren't blind: the calculation, and our rules for which values count, were refined after results on those cases had been seen, though nothing was fitted to them."}, "values": {"host_band_gap_eV": 2.28, "stable_charges": [0, -1], "transition_levels": [{"charges": "0/-1", "rests_on": "a hydrogen-like model with r²SCAN's band mass", "above_valence_band_eV": 0.14, "below_conduction_band_eV": 2.14, "kind": "shallow acceptor"}]}}, "DD-RSH-CAM": {"method": {"name": "DD-RSH-CAM supercell at one k-point, with the atoms relaxed from where r²SCAN left them after a search in PBEsol, and corrected for its size, with r²SCAN's changes of energy in a larger supercell of 128 atoms", "program": "Our DFT code, after the semilocal runs in VASP 6.6.1, with our own scripts for the search, the relaxations and the size correction", "known_error": "As it's run here, 20 levels of single acceptors were 0.53 eV from measured ones on average, or 122% of their mean depth, and mostly too deep. We count that as a miss. It gave no value for 4 more, which may be the harder ones. The tests of the method as it's run here weren't blind: the calculation, and our rules for which values count, were refined after results on those cases had been seen, though nothing was fitted to them."}, "values": {"host_band_gap_eV": 2.49, "stable_charges": [0, -1], "transition_levels": [{"charges": "0/-1", "rests_on": "a hydrogen-like model with r²SCAN's band mass", "above_valence_band_eV": 0.14, "below_conduction_band_eV": 2.35, "kind": "shallow acceptor"}]}}}, "agreement": "The functionals r²SCAN, HSE06 and DD-RSH-CAM agree that this defect can turn negative (an acceptor level), and that it is stable at a charge of 0 and −1. A level counts here however deep it is, and needn't dope the crystal. The one level that can be compared is (0/−1): r²SCAN, HSE06 and DD-RSH-CAM make it shallow by the same hydrogen-like model, and differ by under 1% of the gap. These results aren't independent: the hybrids start from r²SCAN's structures and spins, or from each other's, and try no other charge, and r²SCAN takes HSE06's band edges.", "formation_energy_from_the_elements_in_mid_gap": {"about": "The guest comes from its element at 0 K, and any atom that it replaces returns to its own, so no compound limits their chemical potentials. The Fermi level is in the middle of HSE06's gap, and each method has its own lowest charge there. The elements have r²SCAN's structures and magnetic orders in each method, but for weak moments and moves worth under 0.05 eV, and any change that r²SCAN found in a larger supercell is added in each. Unless it's noted otherwise, the r²SCAN and rev-vdW-DF2 values are VASP's, shifted by our DFT code's difference from it on single points in r²SCAN. The HSE06 value comes from the same code and supercells as its levels, with no dispersion forces. The rev-vdW-DF2 value comes from single points in VASP on r²SCAN's structures and spins, at each charge within 0.5 eV of the lowest in r²SCAN. HSE06's and rev-vdW-DF2's formation energies haven't been checked against measurements.", "r²SCAN": {"program": "VASP, shifted towards our DFT code", "charge": -1, "energy_eV": 2.29}, "HSE06": {"program": "our DFT code", "charge": -1, "energy_eV": 2.4, "by_charge_with_fermi_level_at_valence_band_top_eV": {"−1": 3.54}}, "rev-vdW-DF2": {"program": "VASP, shifted towards our DFT code", "charge": -1, "energy_eV": 1.97}, "agreement": {"on_the_sign": "they agree", "spread_eV": 0.43, "spread_as_percent_of_the_mean_size": 19}}, "explaining_quantities": {"about": "These are for the first supercell, and the charges that came out stable, except those whose energy is only an estimate. Each functional relaxes from the last one's structure, and stops once it's predicted to gain under 8 meV more (16 in r²SCAN, after its first step), so distances may be a few hundredths of an Å off its own minimum, or still the last one's. One k-point can split bonds that should be equal, by as much as 6% for a soft centre in a narrow gap, and so a splitting of that size doesn't show a real distortion. A guest's move off its site may be false too. Orbitals are Kohn–Sham ones at the supercell's one k-point, which misses the band edges, and count from that functional's own valence-band top with no correction for the cell's charge, so they aren't transition levels. The nearest atoms needn't all be bonded.", "host_band_edges_on_r²SCAN's_structure_with_the_mean_potentials_aligned": {"r²SCAN": {"valence_band_top_eV": 0.0, "conduction_band_bottom_eV": 1.93}, "HSE06": {"valence_band_top_eV": -0.3, "conduction_band_bottom_eV": 1.98}}, "host_static_permittivity_in_r²SCAN_principal_values": [9.5, 9.5, 9.5], "r²SCAN": {"moments_and_shares": "within VASP's atomic spheres", "nearest_atoms_of_the_replaced_atom_Å": {"Al": [2.37, 2.37, 2.37, 2.37]}, "by_charge": {"-1": {"no_atom_moved_in_this_functional": true, "nearest_atoms_Å": {"Al": [2.02, 2.02, 2.02, 2.03]}, "guest_off_its_site_Å": 0.0, "largest_move_of_a_host_atom_Å": 0.35, "the_cell's_moment_μB": 0, "highest_filled_orbital": {"eV": 0.05, "percent_on_the_guest": 3}, "lowest_empty_orbital": {"eV": 2.57, "percent_on_the_guest": 1}}}}, "HSE06": {"moments_and_shares": "Hirshfeld's and Voronoi's, in our DFT code", "nearest_atoms_of_the_replaced_atom_Å": {"Al": [2.37, 2.37, 2.37, 2.37]}, "by_charge": {"-1": {"no_atom_moved_in_this_functional": true, "nearest_atoms_Å": {"Al": [2.02, 2.02, 2.02, 2.03]}, "guest_off_its_site_Å": 0.0, "largest_move_of_a_host_atom_Å": 0.35, "the_cell's_moment_μB": 0, "highest_filled_orbital": {"eV": 0.0, "percent_on_the_guest": 2}, "lowest_empty_orbital": {"eV": 2.95, "percent_on_the_guest": 1}}}}, "DD-RSH-CAM": {"moments_and_shares": "Hirshfeld's and Voronoi's, in our DFT code", "nearest_atoms_of_the_replaced_atom_Å": {"Al": [2.37, 2.37, 2.37, 2.37]}, "by_charge": {"-1": {"no_atom_moved_in_this_functional": true, "nearest_atoms_Å": {"Al": [2.02, 2.02, 2.02, 2.03]}, "guest_off_its_site_Å": 0.0, "largest_move_of_a_host_atom_Å": 0.35, "the_cell's_moment_μB": 0, "highest_filled_orbital": {"eV": 0.0, "percent_on_the_guest": 2}, "lowest_empty_orbital": {"eV": 3.16, "percent_on_the_guest": 1}}}}}, "structure": {"host": {"relaxed_in": "r²SCAN", "relaxed_by": "our DFT code", "cell": {"a": 5.478}, "sites": [["Al", "4a", 0, 0, 0], ["P", "4c", 0.25, 0.25, 0.25]], "starting_structure": "a measured one from the Crystallography Open Database"}, "defect_in_r²SCAN": {"supercell_vectors_Å": [[-8.218, 0.0, 8.218], [0.0, 8.218, 8.218], [-8.218, 8.218, 0.0]], "the_16_nearest_atoms_from_the_guest_by_charge_Å": {"-1": [["Al", 1.17, 1.16, -1.17], ["Al", -1.17, -1.18, -1.16], ["Al", -1.17, 1.16, 1.18], ["Al", 1.17, -1.18, 1.17], ["P", -2.69, -0.03, -2.69], ["P", 0.03, 2.69, -2.69], ["P", 2.7, 2.69, -0.03], ["P", -2.7, 2.69, 0.03], ["P", 2.69, -0.03, 2.69], ["P", -0.03, 2.69, 2.7], ["P", -0.02, -2.7, -2.69], ["P", 2.7, 0.02, -2.7], ["P", -2.7, -2.7, -0.02], ["P", -2.7, 0.02, 2.7], ["P", 2.7, -2.7, 0.02], ["P", 0.02, -2.7, 2.7]]}}}, "notes": {"on all the methods": ["Charges from +1 to −1 were calculated, in a supercell of 54 atoms whose images lie 11.6 Å apart. There, at one mean-value k-point, away from Γ, VASP relaxed 14 defect structures with PBEsol, and then, with r²SCAN, the best at each charge that the defect held. A relaxation stops, often at its first step in the second functional, once it is predicted to gain under 4 meV more in the first or 8 meV in the second (16 after its first step), and that gain is counted. One that runs out of steps may have up to 50 meV left. The size correction (after Kumagai and Oba) uses a static permittivity of 9.5. Of the structures in PBEsol, 4 began from random distortions, at a charge of −1. Where PBEsol left other forms near the best there, the lowest few were relaxed in r²SCAN too. That stage found no clearly lower state that is counted.", "At a charge of −1, it has 4 Al at 2.02 Å, where P had 4 Al at 2.37 Å.", "Only the nearest neighbours are listed, so longer bonds may be left out.", "Every value leaves out spin–orbit coupling, which in r²SCAN narrows the host's gap by 0.02 eV (1%).", "The host was relaxed with its symmetry kept. On a coarser k-mesh that both codes took, VASP's gap with the supercell's PAW files differs from our DFT code's in HSE06 by +0.004 eV (+0.2%), and in DD-RSH-CAM by +0.014 eV (+0.6%).", "DD-RSH-CAM's share of exact exchange comes from the electronic permittivity in r²SCAN, and wasn't made self-consistent. Fitted to the screening in the random-phase approximation on r²SCAN's bands, its inverse range is 1.23 Å⁻¹.", "The search can still miss a lower structure. In 91 settled defects of a random sample, twelve further random starting structures at each charge that they held lowered the least energy at some Fermi level by over 0.1 eV in 11, in r²SCAN's first supercell. The median of those falls was 0.4 eV (17% of the gap), and the largest 1.9 eV. Counting unstable charges too, 27 of 424 states fell by over 0.1 eV. This record's values include no such further random structures.", "To scale any error here, 0.1 eV is 4.4% of this crystal's gap in HSE06. The tests and other runs of ours that the methods' notes cite mostly used earlier builds of the programs."], "on r²SCAN": ["Aligned by the mean electrostatic potential, HSE06's valence-band top lies 0.30 eV below r²SCAN's, and its conduction-band bottom 0.05 eV above r²SCAN's, whose gap is 1.93 eV with the supercell's settings. Unless it is said below, a deep level stays put while those edges move, so its depth changes by that edge's shift.", "With r²SCAN, VASP also relaxed the states that are stable or nearly so in a larger supercell, of 128 atoms whose images lie 15.5 Å apart, and corrected them likewise. That changed their energies by −0.13 eV at −1. The results include those changes, while the structures are the first cell's. Any other charge takes the change of the nearest one that was repeated. Counting from the valence-band top, the first cell alone gave (0/−1) shallow, about 0.14 eV from the valence-band top by a hydrogen-like model. A still larger cell might move the formation energy by up to as much again, either way.", "The level (0/−1) is shallow: no deeper state of its hole was found by a search that began in PBEsol, and a hydrogen-like model with a calculated band mass of 0.94 free-electron masses binds it by roughly 0.14 eV.", "With the Fermi level at the valence-band top, the formation energy is 3.31 eV at a charge of +1. By these runs that charge is never stable, and in a larger cell the defect may not keep it.", "The chemical potentials rest on energies at 0 K in r²SCAN, by our DFT code, of the elements, the host and any competing phases, each relaxed within its symmetry and searched for lower magnetic states in small cells. Those phases were picked from lists of known and predicted crystals by earlier calculations and learned potentials' estimates, so one may have been missed. Unmeasured cells that seem to be only the host with a little of the guest weren't counted."], "on HSE06": ["Our DFT code then relaxed the perfect cell and three of the defect's structures in HSE06, on the same lattice. The perfect cell's atoms hardly moved. The valence-band top is the perfect cell's highest level, moved by HSE06's step from its k-point to the true top, and the gap of 2.3 eV is HSE06's by our DFT code.", "At each structure's end our DFT code searched for a lower electronic state, with the net spin free. The atoms were held in that search, so it can miss a state that is lower only once they have moved. For the states that count it found none more than 0.03 eV lower.", "With r²SCAN, VASP also relaxed the states that are stable or nearly so in a larger supercell, of 128 atoms whose images lie 15.5 Å apart, and corrected them likewise. That changed their energies by −0.13 eV at −1. HSE06 wasn't run in that cell, and its energies at those charges are given the same changes. Any other charge takes the change of the nearest one that was repeated.", "As the Fermi level rises through the gap, the defect's charge goes from 0 to −1. (0/−1) is shallow: no deeper state of its hole was found, and a hydrogen-like model with a calculated band mass of 0.94 free-electron masses binds it by roughly 0.14 eV. No positive state was found to be stable in the gap (though the crossing (+1/−1) lies only 0.49 eV inside the valence band).", "Counting from the valence-band top, the study from r²SCAN's energies, in the same gap, has (0/−1) shallow, about 0.14 eV from the valence-band top by a hydrogen-like model.", "In HSE06 some of the charge is in a band at a charge of 0, so that state is left out.", "The defect's own relaxation in HSE06 gained 0.01 eV at +1 and 0.00 eV at −1.", "These further numbers aren't settled. A state at a charge of 0 isn't counted, since some of the charge is in a band. If it is counted, then by HSE06's own states, at +1, 0 and −1, (0/−1) lies 0.27 eV above the valence-band top. The energy of so spread a hole depends on the cell. At its one k-point, the perfect crystal's highest filled level lies 0.12 eV below the valence-band top, and the hole gains up to 0.12 eV by exchange with itself.", "A shallow level's depth isn't the hybrid's own, since the model takes the mass and permittivity that the study in r²SCAN used."], "on DD-RSH-CAM": ["Our DFT code then relaxed the perfect cell and three of the defect's structures in DD-RSH-CAM, on the same lattice. The perfect cell's atoms hardly moved. The valence-band top is the perfect cell's highest level, moved by DD-RSH-CAM's step from its k-point to the true top, and the gap of 2.5 eV is DD-RSH-CAM's by our DFT code. DD-RSH-CAM's share of exact exchange falls from 100% at short range to 14% at long range, which is the inverse of the crystal's electronic permittivity, and is half way between at 0.4 Å.", "At each structure's end our DFT code searched for a lower electronic state, with the net spin free. The atoms were held in that search, so it can miss a state that is lower only once they have moved. For the states that count it found none more than 0.03 eV lower.", "With r²SCAN, VASP also relaxed the states that are stable or nearly so in a larger supercell, of 128 atoms whose images lie 15.5 Å apart, and corrected them likewise. That changed their energies by −0.13 eV at −1. DD-RSH-CAM wasn't run in that cell, and its energies at those charges are given the same changes. Any other charge takes the change of the nearest one that was repeated.", "As the Fermi level rises through the gap, the defect's charge goes from 0 to −1. (0/−1) is shallow: no deeper state of its hole was found, and a hydrogen-like model with a calculated band mass of 0.94 free-electron masses binds it by roughly 0.14 eV. No positive state was found to be stable in the gap (though the crossing (+1/−1) lies only 0.37 eV inside the valence band).", "Counting from the valence-band top, the study from r²SCAN's energies, in HSE06's gap of 2.3 eV, has (0/−1) shallow, about 0.14 eV from the valence-band top by a hydrogen-like model.", "In DD-RSH-CAM some of the charge is in a band at a charge of 0, so that state is left out.", "The defect's own relaxation in DD-RSH-CAM gained 0.01 eV at +1 and 0.00 eV at −1.", "These further numbers aren't settled. A state at a charge of 0 isn't counted, since some of the charge is in a band. If it is counted, then by DD-RSH-CAM's own states, at +1, 0 and −1, (0/−1) lies 0.40 eV above the valence-band top. The energy of so spread a hole depends on the cell. At its one k-point, the perfect crystal's highest filled level lies 0.12 eV below the valence-band top, and the hole gains up to 0.24 eV by exchange with itself.", "A shallow level's depth isn't the hybrid's own, since the model takes the mass and permittivity that the study in r²SCAN used."]}, "run_times": ["HSE06 single point, with a search for lower states, in our DFT code (54 atoms): 104 s on 8 vCPUs (AMD EPYC).", "HSE06 relaxation, with a search for lower states, in our DFT code, 4 runs (54 atoms): 109 to 297 s each on 8 vCPUs (AMD EPYC, Intel Xeon).", "HSE06 band edges of the host in our DFT code (2 atoms): 19 s on 16 vCPUs (Intel Xeon).", "DD-RSH-CAM single point, with a search for lower states, in our DFT code (54 atoms): 397 s on 8 vCPUs (Intel Xeon).", "DD-RSH-CAM relaxation, with a search for lower states, in our DFT code, 4 runs (54 atoms): 145 to 264 s each on 8 vCPUs (AMD EPYC, Intel Xeon).", "DD-RSH-CAM band edges of the host in our DFT code (2 atoms): 33 s on 16 vCPUs (Intel Xeon).", "HSE06 single point of a reference in our DFT code, 2 runs (4 atoms): 16 s each on 8 vCPUs (AMD EPYC).", "r²SCAN single point, with a search for lower states, in our DFT code, 2 runs (54 atoms): 63 to 69 s each on 8 vCPUs (Intel Xeon).", "r²SCAN single point of a reference in our DFT code, 2 runs (4 atoms): 3 to 4 s each on 8 vCPUs (AMD EPYC)."]}